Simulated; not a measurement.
{"formula": "YInSnBr6", "space_group": "P312", "property": "relaxed structure and formation energy", "method": {"name": "r²SCAN+rVV10", "program": "dft"}, "notes": ["A learned potential took the relaxation's first steps, and DFT finished it. No distortion of lower symmetry was looked for, except any that an order of spins or orbitals brings, so the crystal may be unstable against one.", "The values with spin–orbit coupling rest on a further run, with no atom moved. All the others leave it out.", "The hull is built from a list of measured and predicted phases of these elements, in the same method. Most of those were relaxed by a learned potential and then loosely by DFT, which in a few left the potential's cell as it was.", "In our tests the cohesive energies of 22 transition metals missed by 0.4 eV per atom on average, and a compound carries its elements' errors in proportion.", "Our list of phases has no other structure of this formula, so none was compared.", "The gap of a halide in r²SCAN+rVV10 is typically 25 to 35% too narrow, by our tests.", "With spin–orbit coupling a gap in r²SCAN+rVV10 is usually too narrow, so it needn't be nearer the real one than the gap without."], "values": {"formation_energy_eV_per_atom": -1.36, "energy_above_hull_meV_per_atom": 37, "cohesive_energy_eV_per_atom": 3.51, "band_gap_eV": 3.02, "gap_is_direct": false, "least_direct_gap_eV": 3.1, "density_g_per_cm3": 4.1, "volume_Å3_per_atom": 36.1, "magnetic_order": "none", "formation_energy_with_spin_orbit_eV_per_atom": -1.351, "band_gap_with_spin_orbit_eV": 2.86, "least_direct_gap_with_spin_orbit_eV": 3.03, "dimensions_of_bonding": 3, "is_polar": false, "nearest_neighbours_Å": {"Y–Br": 2.8, "Sn–Br": 2.96, "In–Br": 3.24}, "neighbours": {"Y": "6 Br at 2.80 Å [YBr₆ octahedron, angles 86 to 95°]", "In": "6 Br at 3.24 Å [InBr₆ octahedron, angles 83 to 94°]", "Sn": "6 Br at 2.96 Å [SnBr₆ octahedron, angles 80 to 95°]", "Br": "1 Y at 2.80 Å, 1 Sn at 2.96 Å and 1 In at 3.24 Å"}, "lowest_mixture_of_other_formulas": [{"formula": "YIn2Br5", "space_group": "Pnma", "share_of_atoms": 0.444, "formation_energy_eV_per_atom": -1.453, "structure_is_from": "Alexandria"}, {"formula": "SnBr2", "space_group": "Pnma", "share_of_atoms": 0.333, "formation_energy_eV_per_atom": -0.832, "structure_is_from": "the Materials Project"}, {"formula": "YBr3", "space_group": "C2/m", "share_of_atoms": 0.222, "formation_energy_eV_per_atom": -2.13, "structure_is_from": "the Materials Project"}], "energy_above_that_mixture_meV_per_atom": 37}, "structure": {"cell": {"a": 7.464, "c": 6.734}, "sites": [["Y", "1a", 0, 0, 0], ["In", "1d", "1/3", "2/3", 0.5], ["Sn", "1e", "2/3", "1/3", 0], ["Br", "6l", 0.3166, 0.0241, 0.2416]], "relaxed_in": "r²SCAN+rVV10", "before_relaxation": {"source": "a calculated one from the Alexandria database", "space_group": "P312", "cell": {"a": 7.549, "c": 7.118}, "sites": [["Y", "1a", 0, 0, 0], ["In", "1d", "1/3", "2/3", 0.5], ["Sn", "1e", "2/3", "1/3", 0], ["Br", "6l", 0.3154, 0.0214, 0.2294]]}}, "notes_on_the_results": {"notes": ["Through its 6 Br, Y shares edges with 3 Sn, and corners with 6 In. Through its 6 Br, In shares corners with 6 Y and 6 Sn. Through its 6 Br, Sn shares edges with 3 Y, and corners with 6 In.", "The formation energy is relative to hcp Y (ferromagnetic in r²SCAN+rVV10, unlike the real metal; the moments lower that metal by about 40 meV per Y atom), fcc In, grey Sn and solid Br₂.", "No moments survive from a start with parallel spins.", "The band gap is indirect, from Γ to a point near k = (0.36, 0.28, 0.03). The least direct gap lies at Γ. Here k is in the reciprocal axes of the conventional cell."], "on_the_method": {"known_error": "On compounds with a large volume per atom in our tests, it missed measured formation enthalpies by 0.06 eV per atom and volumes by 1.7% on average. Its competing phases and elements may have used any of our builds. Put on one zero, their energies agreed within 0.13 meV per atom in nine of ten, but about one magnetic run in fifty ended in another state."}}, "run_times": {"relaxation_and_ground_state": ["The learned potential PET-MAD, first guess at the structure, which DFT may not use (9 atoms): 11 s on 4 vCPUs (Intel Xeon).", "r²SCAN+rVV10 single point, 2 runs (9 atoms): 7 s (3×3×3 k-mesh) and 10 s (36 k-points, spin-polarised) on 4 vCPUs (AMD EPYC).", "r²SCAN+rVV10 relaxation (9 atoms, 36 k-points, 7 steps): 31 s on 4 vCPUs (Intel Xeon).", "r²SCAN+rVV10 relaxation (9 atoms, 150 k-points, 2 steps): 7 s on 16 vCPUs (AMD EPYC).", "r²SCAN+rVV10 single point with band energies, 2 runs (9 atoms, 36 k-points): 19 s (bands at 16 k-points) and 22 s (bands at 34 k-points) on 4 vCPUs (Intel Xeon).", "r²SCAN+rVV10+SOC single point with band energies, 2 runs (9 atoms, 3×3×3 k-mesh): 5 s (with a search for the band edges over many further k-points) and 11 s (bands at 9 k-points) on 16 vCPUs.", "Together these used 13 vCPU-minutes."]}}